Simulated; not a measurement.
{"formula": "V2Fe3Al3", "space_group": "Immm", "property": "magnetic moments under pressure", "method": {"name": "r²SCAN, from cells of slightly less and more volume with the shape and atoms relaxed, at 0 K", "program": "dft", "known_error": "In our tests of r²SCAN on three strongly magnetic metals, the net moment's fall with pressure was within 12% of the measured one in two of them, but three times too small in YFe₂, and in 29 crystals whose d ln m/d ln V was 1 or more, another meta-GGA found no magnetic order in half, and typically differed by a factor of two in the rest."}, "notes": ["The remaining notes are on the crystal's structure and ground state.", "r²SCAN puts the magnetic metals Cr, Fe and Co too low in energy beside many of their compounds, so one that has been made can seem unstable, most of all where that element is among its competing phases.", "r²SCAN can give a metal moments that are too large, or that the real one lacks, and can choose the wrong order."], "structure": {"cell": {"a": 3.01, "b": 4.163, "c": 16.368}, "sites": [["V", "4i", 0, 0, 0.2577], ["Fe", "2a", 0, 0, 0], ["Fe", "4j", 0.5, 0, 0.372], ["Al", "2c", 0.5, 0.5, 0], ["Al", "4j", 0.5, 0, 0.1211]], "relaxed_in": "r²SCAN", "starting_structure": "a calculated one from the Alexandria database"}, "values": {"log_moment_slope_with_log_volume": 2.34, "hydrostatic_bulk_modulus_GPa": 123}, "ground_state": {"method": "r²SCAN", "program": "dft", "energy_above_hull_meV_per_atom": 64, "magnetic_order": "antiferromagnetic"}, "notes_on_the_results": {"notes": ["With 2% less and more volume (steps of 0.02 in ln V), and the shape and atoms relaxed, in the same magnetic order, the pressure changes by +2.55 and −2.36 GPa, which is a bulk modulus of 123 GPa. Each 1% of volume changes a by 0.40%, b by 0.35% and c by 0.25%.", "The integral of the spin density's size, which is 1.16 μB per atom, changes by −4.78% when squeezed and by +4.59% when stretched, so d ln m/d ln V is 2.34."]}, "run_times": {"this_property": ["r²SCAN relaxation in a fixed cell, 6 runs (16 atoms, 432 k-points, spin-polarised): from 26 s (1 step) to 59 s (3 steps) on 16 vCPUs (Intel Xeon), summing to 4.0 min."]}}